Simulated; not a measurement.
{"formula": "LiCoS4", "space_group": "P2_1/c", "property": "relaxed structure and formation energy", "method": {"name": "r²SCAN", "program": "dft", "known_error": "On compounds other than oxides and halides in our tests, it missed measured formation enthalpies by 0.06 eV per atom and volumes by 1.6% on average. Its competing phases and elements may have used any of our builds. Put on one zero, their energies agreed within 0.13 meV per atom in nine of ten, but about one magnetic run in fifty ended in another state."}, "notes": ["A learned potential took the relaxation's first steps, and DFT finished it. No distortion of lower symmetry was looked for, except any that an order of spins or orbitals brings, so the crystal may be unstable against one.", "The hull is built from a list of measured and predicted phases of these elements, in the same method. Most of those were relaxed by a learned potential and then loosely by DFT, which in a few left the potential's cell as it was.", "In our tests the cohesive energies of 22 transition metals missed by 0.4 eV per atom on average, and a compound carries its elements' errors in proportion.", "A label such as S1 counts that element's sites, in the structure's order.", "The formation energy is relative to bcc Li, ferromagnetic fcc Co (lower in r²SCAN than its usual form) and orthorhombic S₈.", "Our list of phases has no other structure of this formula, so none was compared."], "caution": "Some of these results are doubtful; see the notes after them.", "values": {"formation_energy_eV_per_atom": -0.629, "energy_above_hull_meV_per_atom": 0, "cohesive_energy_eV_per_atom": 3.65, "band_gap_eV": 0.32, "gap_is_direct": false, "least_direct_gap_eV": 0.8, "density_g_per_cm3": 3.4, "volume_Å3_per_atom": 15.79, "magnetic_order": "none", "dimensions_of_bonding": 3, "is_polar": false, "nearest_neighbours_Å": {"S–S": 2.05, "Co–S": 2.24, "Li–S": 2.49}, "neighbours": {"Li": "6 S (2 at 2.49, 2 at 2.51 and 2 at 2.60 Å) [LiS₆ octahedron, angles 77 to 103°]", "Co": "6 S (2 at 2.24, 2 at 2.29 and 2 at 2.34 Å) [CoS₆ octahedron]", "S1": "1 S at 2.05 Å, 1 Co at 2.24 Å and 2 Li at 2.49 and 2.51 Å", "S2": "1 S at 2.05 Å, 2 Co at 2.29 and 2.34 Å and 1 Li at 2.60 Å"}, "shortest_distances_of_other_pairs_Å": {"Li–Co": 3.64, "Li–Li": 3.99, "Co–Co": 3.99}, "lowest_mixture_of_other_formulas": [{"formula": "CoS2", "space_group": "Pa-3", "share_of_atoms": 0.5, "formation_energy_eV_per_atom": -0.46, "structure_is_from": "the Materials Project"}, {"formula": "Li2S", "space_group": "Fm-3m", "share_of_atoms": 0.25, "formation_energy_eV_per_atom": -1.511, "structure_is_from": "the Materials Project"}, {"formula": "S", "share_of_atoms": 0.25}], "energy_above_that_mixture_meV_per_atom": -21}, "structure": {"cell": {"a": 6.978, "b": 4.58, "c": 6.538, "beta": 114.95}, "sites": [["Li", "2a", 0, 0, 0], ["Co", "2d", 0.5, 0, 0.5], ["S", "4e", 0.2312, 0.1889, 0.8267], ["S", "4e", 0.3277, 0.6687, 0.2062]], "relaxed_in": "r²SCAN", "before_relaxation": {"source": "a guess, made by putting other elements into another crystal's structure, and relaxing or resizing it with learned potentials", "space_group": "P2_1/c", "cell": {"a": 7.022, "b": 4.567, "c": 6.541, "beta": 114.94}, "sites": [["Li", "2a", 0, 0, 0], ["Co", "2d", 0.5, 0, 0.5], ["S", "4e", 0.234, 0.1856, 0.8274], ["S", "4e", 0.3267, 0.6702, 0.2051]]}}, "notes_on_the_results": {"notes": ["With a gap as narrow as this crystal's, r²SCAN can put the wrong valley lowest, as it does in Ge.", "Through its 6 S, Li shares edges with 2 Co, and corners with 4 Li (Li–S–Li 106°) and 4 Co. Through its 6 S, Co shares edges with 2 Li, and corners with 4 Li and 4 Co (Co–S–Co 119°).", "The relaxed crystal is itself among the listed phases, one built by analogy with a form of CoMnS₄.", "No lower state came from starting with parallel or opposed spins.", "The band gap is indirect, from a point near k = (0, 0.39, 0) to Γ. The least direct gap lies at a point near k = (0.53, 0.37, −0.22). Here k is in the reciprocal axes of the conventional cell.", "In r²SCAN, a gap as narrow as this crystal's is often half the real one, or less."]}, "run_times": {"relaxation_and_ground_state": ["The learned potential PET-OMat, first guess at the structure, which DFT may not use (12 atoms): 8 s on 4 vCPUs (AMD EPYC).", "r²SCAN single point, 10 runs (12 atoms): from 10 s (96 k-points, light settings) to 49 s (96 k-points, spin-polarised, light settings) on 4 vCPUs (Intel Xeon), summing to 3.6 min.", "r²SCAN single point, 13 runs (spin-polarised, light settings): from 8 s (24 atoms, 60 k-points) to 27 s (24 atoms, 126 k-points) on 16 vCPUs, summing to 3.4 min.", "r²SCAN relaxation (12 atoms, 96 k-points, 7 steps): 8 s on 16 vCPUs (AMD EPYC).", "r²SCAN single point with band energies, 2 runs (12 atoms, 120 k-points): 7 s (bands at 222 k-points) and 9 s (bands at 63 k-points) on 16 vCPUs.", "r²SCAN single point with band energies (12 atoms, 120 k-points, bands at 15 k-points): 13 s on 4 vCPUs (Intel Xeon).", "Together these used 76 vCPU-minutes."]}}